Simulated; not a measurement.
{"formula": "Ag2HgSnSe4", "space_group": "Pmn2_1", "property": "point defect", "of": {"defect": "Ni on Sn's site"}, "method": {"name": "HSE06 supercell at one k-point, with the atoms relaxed from where r²SCAN+rVV10 left them after a search in PBEsol, and corrected for its size, with r²SCAN+rVV10's changes of energy in a larger supercell of 96 atoms", "program": "VASP 6.6.1, with our DFT code for the band gap and the permittivities, our DFT code for the step to the valence-band top and the gap's change on relaxing, and pydefect 0.10.1 for the correction", "known_error": "Twelve levels of V to Ni in five semiconductors, none an oxide or halide, lay 0.2 eV too near the valence band on average and up to 0.75; those tests had no larger supercell, no relaxation in the hybrid and no host whose gap r²SCAN closes. Any check of this hybrid's levels against measurement, here or in the notes, used r²SCAN's step from the supercell's highest filled level to the valence-band top. None was repeated with the hybrid's own step, which is used here. That step is calculated in our DFT code, and is taken to be the same in VASP."}, "notes": ["Charges from +4 to −4 were calculated, in a supercell of 48 atoms whose images lie 10.3 Å apart. There, at one mean-value k-point, away from Γ, VASP relaxed 68 defect structures with PBEsol, and then, with r²SCAN+rVV10, the best at each charge that the defect held. A relaxation stops, often at its first step in the second functional, once it is predicted to gain under 4 meV more in the first or 8 meV in the second, and that gain is counted. One that runs out of steps may have up to 50 meV left. The size correction (after Kumagai and Oba) uses a static permittivity taken as 12.4 to 16.6 by axis. In our DFT code's perturbation theory with r²SCAN a polar vibration is too near zero in frequency to fix the permittivity, and that vibration is taken as real and very soft. That functional gives this crystal next to no gap, so the permittivity is a rough one, from a coarse k-mesh that avoids the points of high symmetry.", "Where Ni has a partly filled d or f shell, its levels are less sure, since its starting structures and spins come from semilocal functionals, and a hybrid too can misplace such a shell.", "Only the nearest neighbours are listed, so longer bonds may be left out.", "The remaining notes are on the crystal's structure and ground state.", "r²SCAN+rVV10 puts Cu's and Ag's filled d levels too high, so such a compound's gap is typically 0.6 to 1.1 eV too narrow, and can close."], "caution": "Some of these results are doubtful; see the notes after them.", "structure": {"cell": {"a": 8.386, "b": 7.45, "c": 7.073}, "sites": [["Ag", "4b", 0.2438, 0.1794, 0], ["Hg", "2a", 0, 0.3518, 0.4695], ["Sn", "2a", 0, 0.6678, 0.9791], ["Se", "2a", 0, 0.3489, 0.8529], ["Se", "2a", 0, 0.6828, 0.3408], ["Se", "4b", 0.2554, 0.1562, 0.3665]], "relaxed_in": "r²SCAN+rVV10", "starting_structure": "a measured one from the Crystallography Open Database"}, "values": {"host_band_gap_eV": 0.49, "stable_charges": [0, -1], "transition_levels": [{"charges": "0/-1", "above_valence_band_eV": null, "below_conduction_band_eV": null}]}, "ground_state": {"method": "r²SCAN+rVV10", "program": "our DFT code", "energy_above_hull_meV_per_atom": 14, "magnetic_order": "none"}, "notes_on_the_results": {"notes": ["VASP then relaxed the perfect cell and nine of the defect's structures in HSE06, on the same lattice but without dispersion forces. The perfect cell's atoms moved by up to 0.05 Å, which gained 0.08 eV, and the defect's structures were given the same moves beforehand. The valence-band top is the perfect cell's highest level, moved by HSE06's own step from its k-point to the true top. The gap of 0.49 eV is HSE06's by our DFT code on r²SCAN's structure, plus the 0.06 eV by which relaxing widened it in the crystal's own cell. Spin–orbit coupling is left out, and may narrow that gap by up to a few tenths of an eV. The step from the perfect cell's highest filled level to the valence-band top is 0.33 eV, by two HSE06 runs in our DFT code: the relaxed perfect supercell at its one k-point, and the crystal's own cell on a k-mesh, with its atoms given that part of the supercell's moves which keeps the crystal's symmetry. Having only one k-point shifts that level, usually downwards through the exact exchange, and counting the step from it cancels that error.", "A carrier is widely spread in the hybrid. In so small a cell its exchange with itself and the size correction then make its level too deep, so that isn't settled. In our tests such acceptors came out 0.15 to 0.35 eV deeper than measured.", "With r²SCAN+rVV10, VASP also relaxed the states that are stable or nearly so in a larger supercell, of 96 atoms whose images lie 13.3 Å apart, and corrected them likewise. That changed their energies by −0.27 eV at +1, −0.20 eV at 0 and −0.10 eV at −1. HSE06 wasn't run in that cell, and its energies at those charges are given the same changes.", "As the Fermi level rises through the gap, the defect's charge goes from 0 to −1. (0/−1) isn't settled, and came out 0.15 eV above the valence-band top and 0.34 eV below the conduction-band bottom. No positive state was found to be stable in the gap (though the crossing (+1/0) lies only 0.11 eV inside the valence band).", "Counting from the valence-band top, the study from r²SCAN+rVV10's energies, in HSE06's gap of 0.43 eV on r²SCAN's structure, has no level in the gap.", "At a charge of −1, with three unpaired electrons and 60% of the atoms' spin on one Ni, it has 4 Se at 2.35 Å, where Sn had 4 Se at 2.54 Å. At a charge of 0, with two unpaired electrons and 73% of the atoms' spin on one Ni, it has 4 Se at 2.36 Å, where Sn had 4 Se at 2.54 Å.", "In HSE06 some of the charge is in a band at a charge of +4 and +3, so those are left out.", "The defect's own relaxation in HSE06 gained 0.14 eV at +2, 0.09 eV at +1, 0.06 eV at 0, 0.04 eV at −1, 0.11 eV at −2, 0.12 eV at −3 and 0.12 eV at −4. At a charge of 0 a carrier has a wide orbital, which in so small a cell gains up to 0.10 eV too much by exchange with itself, so it may be bound that much less.", "The following capture's numbers are only for information, and aren't settled, since its level isn't. At a charge of 0 the defect can capture an electron from the conduction-band bottom, which frees 0.34 eV. The atoms then move, by 2.5 amu^½ Å in mass-weighted distance, and give 0.07 eV to phonons, so the emission peaks at 0.27 eV. Of that relaxation, 0.05 eV is the correction for the cell's size, mostly for the ions' polarisation beyond it. The motion and its forces are only those within the cell. They relax too little within the cell for the phonons' energy to be told from noise, but by a classical estimate the band is 0.14 eV wide at half its height at 300 K. As it came, that energy is 19 meV, for a Huang–Rhys factor of 3.8, which is only for information. The two states' parabolas cross 0.26 eV up, which is the classical barrier to capture without light. Any error in HSE06's gap passes into these energies."]}, "run_times": {"this_property": ["Our DFT code, r²SCAN single point, 2 runs (16 atoms): 23 s (24 k-points) and 72 s (200 k-points) on 4 vCPUs (Intel Xeon).", "Our DFT code, r²SCAN single point with band energies (16 atoms, 120 k-points, bands at 127 k-points): 4 s on one H100 GPU.", "Our DFT code, r²SCAN single point with band energies, 2 runs (16 atoms, 120 k-points): 14 s (bands at 20 k-points) and 31 s (bands at 18 k-points) on 16 vCPUs.", "Our DFT code, r²SCAN single point with band energies (16 atoms, 54 k-points, bands at 4 k-points): 40 s on 4 vCPUs (Intel Xeon).", "Our DFT code, HSE06 single point with band energies, 2 runs (16 atoms, 36 k-points): 3.4 min (bands at 4 k-points) and 12 min (bands at 3 k-points) on 16 vCPUs (AMD EPYC).", "Our DFT code, HSE06 single point (16 atoms, 36 k-points): 9.7 min on 16 vCPUs (Intel Xeon).", "Our DFT code, r²SCAN DFPT permittivity and Born charges with their ground state (16 atoms, 3×3×3 k-mesh): 6.3 min on 16 vCPUs (AMD EPYC).", "Our DFT code, r²SCAN DFPT Γ-point phonons with their ground state (16 atoms, 3×3×3 k-mesh): 76 min on 16 vCPUs (AMD EPYC).", "pydefect, finite-size charge corrections, 83 runs: 2 to 4 s each on 4 vCPUs, summing to 2.9 min.", "Our DFT code, HSE06 single point of the perfect supercell for the step to the valence-band top (48 atoms, 1 k-point): 31 s on 16 vCPUs (Intel Xeon).", "Our DFT code, HSE06 single point with band edges, on the relaxed atoms, for the step to the valence-band top (16 atoms, 48 k-points): 55 s on 16 vCPUs (Intel Xeon).", "Our DFT code, HSE06 single point with band edges for the step to the valence-band top (16 atoms, 48 k-points): 21 s on 16 vCPUs (Intel Xeon).", "Its runs, timed or not, include those on the perfect crystal, and the semilocal search for the defect's structures."]}}